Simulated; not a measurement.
{"formula": "HfTa3N6", "space_group": "P2_1/m", "property": "plasma frequency and Fermi velocity", "method": {"name": "r²SCAN", "program": "The DFT code and BoltzTraP2 26.3.1", "known_error": "In our tests on 28 metals, its plasma frequencies missed the measured ones by 13% in the median and were mostly too high, most of all in the magnets Fe and FeSn, at 1.7 and 2.6 times the measured."}, "notes": ["BoltzTraP2 interpolated the bands from 697 irreducible k-points. The sums over the Fermi surface are at 300 K, without spin–orbit coupling. The plasma frequency is Drude's, unscreened. All electrons are taken to have one mean free path λ, which isn't calculated. Correlations that make electrons heavier are left out."], "values": {"plasma_frequency_eV": 1.9, "rms_fermi_velocity_1e5_m_per_s": 2.7, "resistivity_times_mean_free_path_1e-16_ohm_m2": 43.8, "lowest_plasma_frequency_eV": 1.29, "highest_plasma_frequency_eV": 2.56, "resistivity_times_mean_free_path_along_best_axis_1e-16_ohm_m2": 24.4, "resistivity_times_mean_free_path_along_worst_axis_1e-16_ohm_m2": 97.6}, "structure": {"cell": {"a": 8.54, "b": 3.076, "c": 8.709, "beta": 107.98}, "sites": [["Hf", "2e", 0.0503, 0.25, 0.1915], ["Ta", "2e", 0.1679, 0.25, 0.5817], ["Ta", "2e", 0.4325, 0.25, 0.326], ["Ta", "2e", 0.685, 0.25, 0.0159], ["N", "2e", 0.1241, 0.25, 0.9635], ["N", "2e", 0.3986, 0.25, 0.5633], ["N", "2e", 0.474, 0.25, 0.1098], ["N", "2e", 0.7342, 0.25, 0.7685], ["N", "2e", 0.8006, 0.25, 0.2555], ["N", "2e", 0.921, 0.25, 0.5921]], "relaxed_in": "r²SCAN", "starting_structure": "a calculated one from the Alexandria database"}, "ground_state": {"method": "r²SCAN", "program": "dft", "energy_above_hull_meV_per_atom": 44, "magnetic_order": "none"}, "notes_on_the_results": {"notes": ["The plasma frequency is 2.56 eV along b, 1.61 at 5° from [10−1] and 1.29 at 4° from [101], with a root mean square of 1.90. On their own k-mesh, these sums have 0.21 states per eV and atom at the Fermi level.", "The resistivity times λ is 24.4 × 10⁻¹⁶ Ω m² along b, 57.9 at 7° from [10−1] and 97.6 at 6° from [101], with a harmonic mean of 43.8."]}, "run_times": {"this_property": ["r²SCAN single point with band energies, 5 runs (20 atoms, 210 k-points): from 16 s (bands at 104 k-points) to 34 s (bands at 697 k-points) on 16 vCPUs (AMD EPYC), summing to 2.1 min.", "BoltzTraP2, band interpolation and Boltzmann transport, 3 runs (20 atoms, 5 bands): from 4 s (104 irreducible k-points) to 6 s (697 irreducible k-points) on 4 vCPUs (AMD EPYC), summing to 15 s.", "Together these used 35 vCPU-minutes."]}}